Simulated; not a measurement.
{"title": "NH₃ breaking the Si–Si chain bond of (*Si)(*SiH)₂SiH, on Si(110), with one H on each top Si atom", "sort": "cleavage of a chain bond", "process": "chemical etching, by neutral molecules or atoms in a vacuum, with no ions, light or solvent", "equation": "(*Si)(*SiH)₂SiH + NH₃(g) → (*Si)(*SiH)SiH(NH₂) + *SiH₂", "notation": "A star marks an atom that is bound to the rest of the solid, a dot a dangling bond, and (g) one molecule or atom in the gas.", "surface": "Si(110), with one H on each top Si atom.", "molecules": ["NH₃, ammonia"], "series": [{"series": "A molecule breaks one of a surface atom's bonds (the proton's relay: none; the surface: Si(110), with one H on each top Si atom; the site: 1; the bond: to *SiH (a chain bond); the atom's end groups: H; the atom's bonds to the solid: 3)", "what_changes": "the etchant", "here": "NH₃"}, {"series": "A molecule breaks one of a surface atom's bonds (the etchant: NH₃; the proton's relay: none; the surface: Si(110), with one H on each top Si atom; the site: 1; the atom's end groups: H; the atom's bonds to the solid: 3; the kind of bond: one to the solid)", "what_changes": "the bond", "here": "to *SiH (a chain bond)"}, {"series": "A molecule breaks one of a surface atom's bonds (the etchant: NH₃; the proton's relay: none; the atom's end groups: H; the atom's bonds to the solid: 3; the kind of bond: one to the solid)", "what_changes": "the surface and its site, and where an atom has unlike bonds the one that breaks", "here": "Si(110), with one H on each top Si atom; site 1; (*Si)(*SiH)₂SiH; bond to *SiH (a chain bond)"}], "method": {"slab": "The slab was cut from the bulk crystal, with 5 atomic layers and an H-capped back. The lowest layer and its H are held. For this record DFT relaxed all but the 24 held atoms of the slab's 84 (Si₆₀H₂₄), in a periodic cell of 11.53 by 10.87 Å at 90° (1.25 nm²) that is 25 Å high. The cell's sides and the held atoms' places were set beforehand, with our DFT code, another plane-wave PAW code.", "dft": "Plane-wave PAW DFT in VASP 6.6.1, with a cutoff of 500 eV, a 2×2 mesh of k-points shifted from Γ by 0.5 and 0.5 of a step, Gaussian smearing of 0.01 eV and a dipole correction. Each gas is one molecule in a box, at the same cutoff. The PAW datasets are VASP's H_GW, N_GW_new and Si, whose projectors are applied in real space on slabs. Structures were converged on r²SCAN+rVV10's own forces, to 0.03 eV/Å unless a doubt says otherwise, by our optimiser, in which a learned potential only chooses the next point. Each energy is then a single point from a fresh start, with its total moment held at a whole number. Where a closed shell on a slab had orbitals that polarise easily, or a narrow gap, a start with opposed moments was tried too, and a triplet if that won, if the gap was narrow or, in r²SCAN+rVV10, if one atom had filled and empty levels close together. A molecule with a small gap was tried at other total moments. Other methods began from r²SCAN+rVV10's moments, and on a slab kept an open shell's total. The lowest state is given, and that search can miss a lower one. The values in HSE06-D3(BJ), rev-vdW-DF2 and RPBE are such single points on r²SCAN+rVV10's structures, and not those methods' own minima or saddles. RPBE has no dispersion term, so can put a state that dispersion binds, as it does a large adsorbed molecule, far too high. Short launches in RPBE start each run, seed its spins, and print the charges of r²SCAN+rVV10's orbitals, which they then hold still. Their energies and forces, of which VASP can warn, aren't used. HSE06's exact exchange is on VASP's coarser grid (PRECFOCK = Fast), which by an estimate puts about 1% of such cases off by 0.02 to 0.05 eV, or over 10% of a small value.", "search": "Paths were searched with the potential PET-MAD (PET-MAD-S 1.6, learned from r²SCAN without spin), with D3(BJ) added. From 2 choices of reacting atoms it relaxed 98 poses with the bonds half made, tried to climb from 4 of them to saddles, and drove the bonds from 10 other starts, and found 7 paths, repeats included. 2 of the lowest paths were then tried in DFT. The record gives one that runs downhill from the gas if there is one, and otherwise the lowest, preferring those without side reactions. Each saddle has a negative curvature in DFT, and was followed down on both sides. A lower path, or another reaction altogether, may exist. Any barrier between the gas and the path's start wasn't searched for in DFT. Beside those counts, a second search from 22 new starts, with another learned potential, offered DFT one further path. The path that is given came from it. The lowest product was also sought by a second search, from new starts.", "clusters": "A value “on a cluster” is the slab's in HSE06-D3(BJ), plus the named method's less HSE06-D3(BJ)'s on H17NSi6, which is cut from each structure around the reacting atoms, with H on its 10 cut bonds. A gas is its own cluster. Those runs are PySCF's, all-electron and scalar-relativistic (X2C), with density fitting and no counterpoise correction. The functionals are in x2c-TZVPPall with added diffuse functions, and the VV10 and rVV10 terms are evaluated on densities that were converged without them. CCSD(T) is on restricted Hartree–Fock orbitals in x2c-TZVPPall, with a frozen core, and without the empty natural orbitals that MP2 and HSE06 hardly fill. MP2 adds those orbitals and the step to x2c-QZVPPall with diffuse functions, without extrapolating. Whatever the cluster leaves out, such as most of a molecule's binding by dispersion, stays the hybrid's. As a test of the cut, the change from r²SCAN+rVV10 to HSE06-D3(BJ) in the barrier differs by 0.05 eV between cluster and slab, or 3% of that value. In six steps of deposition, ωB97M-V's values on a cluster lay a mean 0.07 eV (6%) from its values on the whole slab in our DFT code, mostly binding more, and 0.19 eV (25%) for one adsorption.", "zero_point_terms": "They are harmonic, from the vibrations of 14 atoms at and around the reacting bonds, with all the others held. DFT's are from central differences of 0.03 Å, which soften the turning of an X–H, so that a free H₂'s or HF's reads up to about 200i cm⁻¹. "}, "known_errors": ["Where 17 saddles from the same search were set against experiments, mostly for small molecules on silicon and metals, r²SCAN+rVV10's energy from the gas was off by 0.38 eV on average (70% of their mean size), and too low in 16. Against seven measured activation energies of eliminations from silanes, halodisilanes and germanes in the gas, r²SCAN+rVV10 with zero-point terms was off by 0.18 eV on average (8%), and missed our mark on the changes between like reactions (0.28 eV off, or about 100% of their mean size). On those molecules ωB97M-V (7%) and CCSD(T) (5%) met our marks. The highest step of one atom's removal didn't predict the measured activation energies of eight whole etches of Si and SiO₂, and missed our mark. Three of those, all by halogens or their atoms, had a stage for which no path to a stable product was found, and the other five were off by 0.8 eV on average (about 80%). These checks, and any counts of repeated searches, are from calculations in our DFT code, another code. The quickest 26 of 28 steps that were searched afresh in both codes had the same sort of outcome, though in one a search found only a part of the path. Their r²SCAN+rVV10 barriers and other energies differed by a mean 0.018 eV (under 2%), and by at most 0.05 eV but for two reaction energies (0.13 and 0.28 eV), whose searches probably found different products. The other 2 weren't compared.", "In a random 44 steps with a whole barrier, a harder search from another seed moved that by a mean 0.04 eV (3%), and lowered no highest saddle by over 0.05 eV, but in two it found only a barrier 0.3 or 0.5 eV (5 or 48%) higher. Of eight with a partial or stray path, it lowered one by 1.05 eV (75% of those barriers' mean). Of 11 with no barrier, it gave a saddle in one. ", "Energies are electronic ones, extrapolated to no smearing, with no zero-point, thermal or entropy terms and no spin–orbit coupling. They hold for this slab and coverage, and the slab's size wasn't varied for this case."], "reacting_bonds": {"mechanism_searched": "The reacting Si atom gains NH₂, and the Si atom from which it parts gains H.", "site_and_mechanism": "directly", "bonds_to_form": ["Si49–N85", "Si56–H86"], "bonds_to_break": ["N85–H86", "Si49–Si56"]}, "outcome": "One saddle was found on the path.", "values": [{"quantity": "barrier", "definition": "The energy of the saddle less that of the path's start.", "eV": {"r²SCAN+rVV10": 1.82, "CCSD(T) on a cluster": 1.99, "HSE06-D3(BJ)": 1.81, "rev-vdW-DF2": 1.76, "RPBE": 2.14, "ωB97M-V on a cluster": 1.9}, "agreement": "The slab's 3 methods with dispersion span 0.06 eV, or 3% of r²SCAN+rVV10's value.", "zero_point_term_to_add_eV": {"r²SCAN+rVV10": -0.08}}, {"quantity": "saddle's energy from the gas", "definition": "The energy of the saddle less that of the reactants apart. It's negative where the saddle lies below the gas's level.", "eV": {"r²SCAN+rVV10": 1.66, "CCSD(T) on a cluster": 1.84, "HSE06-D3(BJ)": 1.65, "rev-vdW-DF2": 1.6, "RPBE": 2.21, "ωB97M-V on a cluster": 1.73}, "agreement": "The slab's 3 methods with dispersion agree on the sign, and span 0.06 eV, or 4% of r²SCAN+rVV10's value. RPBE, without dispersion, has the same sign as r²SCAN+rVV10.", "zero_point_term_to_add_eV": {"r²SCAN+rVV10": -0.05}}, {"quantity": "reverse barrier", "definition": "The energy of the saddle less that of the path's end.", "eV": {"r²SCAN+rVV10": 1.05, "CCSD(T) on a cluster": 1.25, "HSE06-D3(BJ)": 1.02, "rev-vdW-DF2": 0.97, "RPBE": 0.99, "ωB97M-V on a cluster": 1.23}, "agreement": "The slab's 3 methods with dispersion span 0.08 eV, or 8% of r²SCAN+rVV10's value.", "zero_point_term_to_add_eV": {"r²SCAN+rVV10": -0.05}}, {"quantity": "largest rise", "definition": "Each method's own largest rise from one state to a later one, between the reactants and the products, among the states that it calculated. In r²SCAN+rVV10 it's from the path's start to the saddle.", "eV": {"r²SCAN+rVV10": 1.82, "CCSD(T) on a cluster": 1.99, "HSE06-D3(BJ)": 1.81, "rev-vdW-DF2": 1.76, "RPBE": 2.21, "ωB97M-V on a cluster": 1.9}, "agreement": "The slab's 3 methods with dispersion span 0.06 eV, or 3% of r²SCAN+rVV10's value.", "zero_point_term_to_add_eV": {"r²SCAN+rVV10": -0.08}}, {"quantity": "adsorption energy", "definition": "The energy of the path's start less that of the reactants apart. It's negative where the gas binds, before it reacts. Only places near the reacting sites were searched.", "eV": {"r²SCAN+rVV10": -0.16, "CCSD(T) on a cluster": -0.15, "HSE06-D3(BJ)": -0.16, "rev-vdW-DF2": -0.16, "RPBE": 0.06, "ωB97M-V on a cluster": -0.17}, "agreement": "The slab's 3 methods with dispersion agree on the sign, and span 0.00 eV, or 0% of r²SCAN+rVV10's value. RPBE, without dispersion, has the opposite sign to r²SCAN+rVV10.", "zero_point_term_to_add_eV": {"r²SCAN+rVV10": 0.03}}, {"quantity": "reaction energy", "definition": "The energy of the path's end less that of the reactants apart. It's negative where the step releases energy. The product is the minimum in which this path ends, and may not be the lowest.", "eV": {"r²SCAN+rVV10": 0.61, "CCSD(T) on a cluster": 0.6, "HSE06-D3(BJ)": 0.64, "rev-vdW-DF2": 0.63, "RPBE": 1.22, "ωB97M-V on a cluster": 0.5}, "agreement": "The slab's 3 methods with dispersion agree on the sign, and span 0.03 eV, or 5% of r²SCAN+rVV10's value. RPBE, without dispersion, has the same sign as r²SCAN+rVV10.", "zero_point_term_to_add_eV": {"r²SCAN+rVV10": 0.0}}], "rate_constants": {"about": "log₁₀ of rates in s⁻¹ over one saddle at one site, by harmonic transition-state theory. Each takes its method's energies, and r²SCAN+rVV10's quantum vibrations of the atoms that the zero-point terms cover, with those under 50 cm⁻¹ raised to that. The spread is that of the methods with dispersion. It isn't the whole error, since tunnelling, other paths, anharmonic motion and the other atoms' entropy are left out. None is given where a barrier is too low for the theory, or from a molecule that the method binds by under 3kT. They haven't been checked against measurements, and aren't rates of growth or etching.", "tables": [{"of": "From the gas over the saddle. It's for a free site and an ideal gas at 1 Torr, and holds while adsorbed molecules mostly desorb again. None is given where they would mostly fill the site.", "rates": [{"celsius": 25, "log10_per_second": {"r²SCAN+rVV10": -24.6, "CCSD(T) on a cluster": -27.7, "HSE06-D3(BJ)": -24.5, "rev-vdW-DF2": -23.7, "RPBE": -33.9, "ωB97M-V on a cluster": -25.8}, "spread_in_decades": 4.0}, {"celsius": 250, "log10_per_second": {"r²SCAN+rVV10": -13.0, "CCSD(T) on a cluster": -14.8, "HSE06-D3(BJ)": -12.9, "rev-vdW-DF2": -12.5, "RPBE": -18.3, "ωB97M-V on a cluster": -13.7}, "spread_in_decades": 2.3}, {"celsius": 600, "log10_per_second": {"r²SCAN+rVV10": -6.6, "CCSD(T) on a cluster": -7.7, "HSE06-D3(BJ)": -6.6, "rev-vdW-DF2": -6.3, "RPBE": -9.8, "ωB97M-V on a cluster": -7.1}, "spread_in_decades": 1.4}]}, {"of": "From the path's start over the saddle. The molecule can desorb instead, so this doesn't rank gases by how readily they react.", "rates": [{"celsius": 25, "log10_per_second": {"r²SCAN+rVV10": -18.4, "CCSD(T) on a cluster": -21.4, "HSE06-D3(BJ)": -18.3, "rev-vdW-DF2": -17.5, "RPBE": null, "ωB97M-V on a cluster": -19.8}, "spread_in_decades": 3.9}]}, {"of": "Backwards from the path's end over the saddle.", "rates": [{"celsius": 25, "log10_per_second": {"r²SCAN+rVV10": -4.4, "CCSD(T) on a cluster": -7.7, "HSE06-D3(BJ)": -3.8, "rev-vdW-DF2": -3.1, "RPBE": -3.3, "ωB97M-V on a cluster": -7.5}, "spread_in_decades": 4.6}, {"celsius": 250, "log10_per_second": {"r²SCAN+rVV10": 2.9, "CCSD(T) on a cluster": 1.0, "HSE06-D3(BJ)": 3.2, "rev-vdW-DF2": 3.6, "RPBE": 3.5, "ωB97M-V on a cluster": 1.1}, "spread_in_decades": 2.6}, {"celsius": 600, "log10_per_second": {"r²SCAN+rVV10": 6.8, "CCSD(T) on a cluster": 5.6, "HSE06-D3(BJ)": 6.9, "rev-vdW-DF2": 7.2, "RPBE": 7.1, "ωB97M-V on a cluster": 5.7}, "spread_in_decades": 1.6}]}]}, "notes": ["A separate search over sites and conformers found no product of this equation alone that lies more than 0.05 eV below this path's."], "states": {"about": "All of these are r²SCAN+rVV10's, unless a key names another method. An atom's number is its place in the cell, and a bonded neighbour is any atom within about 1.3 times the sum of the covalent radii, which at a saddle can be a mere contact. Energies count from the surface before the step, with any arriving gas far away. An imaginary wavenumber is from DFT's curvature along a direction that the optimiser's model gave, so its size is roughly a lower limit. Stiff vibrations are the harmonic ones above 1300 cm⁻¹, of the atoms around the reacting bonds alone. A slab's gap and edges are those of the whole thin slab at its k-points, surface states and underside included, so they aren't the material's own. Those points omit Γ, so they can overstate even the slab's gap, and serve only to compare states. Where a molecule has no bound empty level, its LUMO is a state of its box. The dipole is the whole cell's, and is positive where its positive end is on top. Bader's charges are left out where their basins were doubtful, and on a slab with covalent bonds between like atoms, where their signs can mislead. Hirshfeld's are on another scale, and are usually several times smaller. ", "in_order": [{"state": "the surface before the step", "is": "a minimum", "lengths_Å": {"Si49–Si56": 2.34}, "stiff_vibrations_per_cm": [2144, 2145, 2147, 2151], "bonded_neighbours_Å": {"Si49": "H73 1.49, Si56 2.34, Si58 2.34, Si46 2.35", "Si56": "H80 1.49, Si49 2.34, Si53 2.34, Si38 2.35"}, "hirshfeld_charges_e": {"Si49": 0.07, "Si56": 0.07}, "gap_eV": {"r²SCAN+rVV10": 2.07, "HSE06-D3(BJ)": 2.51}, "band_edges_from_the_vacuum_eV": {"r²SCAN+rVV10": {"highest_filled": -5.31, "lowest_empty": -3.23}, "HSE06-D3(BJ)": {"highest_filled": -5.54, "lowest_empty": -3.03}}, "dipole_e_Å": 0.0}, {"state": "the arriving gas", "is": "a molecule of NH₃", "lengths_Å": {"N85–H86": 1.01}, "stiff_vibrations_per_cm": [1663, 1665, 3449, 3570, 3574], "bonded_neighbours_Å": {"N85": "H87 1.01, H86 1.01, H88 1.01", "H86": "N85 1.01"}, "hirshfeld_charges_e": {"N85": -0.3, "H86": 0.1}, "homo_lumo_gap_eV": {"r²SCAN+rVV10": 6.21, "HSE06-D3(BJ)": 6.75}}, {"state": "the path's start", "is": "a minimum", "energy_eV": -0.16, "lengths_Å": {"Si49–N85": 3.43, "Si56–H86": 3.56, "N85–H86": 1.01, "Si49–Si56": 2.34}, "bonded_neighbours_Å": {"Si49": "H73 1.49, Si58 2.34, Si56 2.34, Si46 2.36", "Si56": "H80 1.49, Si53 2.34, Si49 2.34, Si38 2.35", "N85": "H88 1.01, H87 1.01, H86 1.01", "H86": "N85 1.01"}, "hirshfeld_charges_e": {"Si49": 0.07, "Si56": 0.07, "N85": -0.27, "H86": 0.09}, "gap_eV": {"r²SCAN+rVV10": 2.07, "HSE06-D3(BJ)": 2.51}, "dipole_e_Å": 0.27}, {"state": "the saddle", "is": "a saddle", "energy_eV": 1.66, "lengths_Å": {"Si49–N85": 1.82, "Si56–H86": 1.81, "N85–H86": 1.25, "Si49–Si56": 3.47}, "angles_deg": {"H86–N85–Si49": 94, "Si56–Si49–N85": 60, "N85–H86–Si56": 158, "Si49–Si56–H86": 37}, "imaginary_wavenumber_per_cm": 934, "stiff_vibrations_per_cm": [1335, 1562, 2090, 2110, 2150, 2223, 3408, 3504], "bonded_neighbours_Å": {"Si49": "H73 1.48, N85 1.82, Si58 2.32, Si46 2.34", "Si56": "H80 1.50, H86 1.81, Si38 2.33, Si53 2.35", "N85": "H88 1.02, H87 1.02, H86 1.25, Si49 1.82", "H86": "N85 1.25, Si56 1.81"}, "hirshfeld_charges_e": {"Si49": 0.19, "Si56": -0.02, "N85": -0.17, "H86": 0.02}, "gap_eV": {"r²SCAN+rVV10": 1.78, "HSE06-D3(BJ)": 2.23}, "dipole_e_Å": 0.33}, {"state": "the path's end", "is": "a minimum", "energy_eV": 0.61, "lengths_Å": {"Si49–N85": 1.72, "Si56–H86": 1.49, "N85–H86": 2.42, "Si49–Si56": 3.54}, "stiff_vibrations_per_cm": [1558, 2135, 2151, 2165, 2180, 2198, 3537, 3633], "bonded_neighbours_Å": {"Si49": "H73 1.49, N85 1.72, Si58 2.35, Si46 2.38", "Si56": "H86 1.49, H80 1.49, Si38 2.32, Si53 2.34", "N85": "H87 1.01, H88 1.01, Si49 1.72", "H86": "Si56 1.49"}, "hirshfeld_charges_e": {"Si49": 0.19, "Si56": 0.12, "N85": -0.29, "H86": -0.07}, "gap_eV": {"r²SCAN+rVV10": 2.05, "HSE06-D3(BJ)": 2.48}, "dipole_e_Å": 0.06}]}, "structures": {"about": "Positions in Å of the reacting groups and the atoms that hold them, with the vacuum along +z. The minima and saddles are r²SCAN+rVV10's. The slab is periodic in its plane, so two bonded atoms may be printed a cell apart.", "the path's start": "Si38 3.84 6.79 12.96; Si46 5.77 2.75 12.98; Si49 5.77 4.10 14.92; Si53 1.92 4.08 14.87; Si56 3.84 5.43 14.88; Si58 7.69 5.43 14.88; H73 5.77 3.18 16.09; H80 3.77 6.34 16.06; N85 5.79 5.68 17.96; H86 5.75 6.64 17.63; H87 4.99 5.55 18.58; H88 6.62 5.61 18.54", "the saddle": "Si38 3.82 6.81 12.97; Si46 5.77 2.65 12.97; Si49 6.41 3.56 15.04; Si53 1.97 4.18 14.83; Si56 3.71 5.74 15.04; Si58 7.72 5.47 14.88; H73 7.37 2.56 15.56; H80 2.99 6.79 15.84; N85 5.25 3.57 16.45; H86 4.67 4.63 16.09; H87 4.56 2.82 16.45; H88 5.72 3.59 17.35", "the path's end": "Si38 3.79 6.87 12.88; Si46 5.78 2.71 13.03; Si49 6.34 3.56 15.18; Si53 1.98 4.11 14.85; Si56 3.60 5.79 14.92; Si58 7.73 5.44 14.92; H73 7.40 2.58 15.52; H80 3.15 6.76 15.95; N85 5.32 3.34 16.56; H86 4.98 5.41 15.34; H87 4.37 3.68 16.63; H88 5.44 2.48 17.07"}, "run_times": ["search for the step's paths with the learned potential PET-MAD and D3(BJ) (88 atoms): 1,155 s on 16 vCPUs (Intel Xeon).", "starts for a second search with the learned potential PET-MAD and D3(BJ) (88 atoms): 240 s on 8 vCPUs (AMD EPYC).", "searches for saddles and their ends with a learned potential, and not DFT (88 atoms): 7 s on one shared H100.", "single points on a second search's paths with the learned potential PET-MAD and D3(BJ) (88 atoms): 23 s on 4 vCPUs (AMD EPYC).", "search for the lowest product with the learned potential PET-MAD and D3(BJ) (88 atoms): 556 s on 16 vCPUs (AMD EPYC).", "first guesses at the step's saddles with the learned potential PET-MAD and D3(BJ) (88 atoms): 165 s on 16 vCPUs (AMD EPYC).", "relaxations with a learned potential, and not DFT (88 atoms): 53 s on one shared H100.", "checks of the proposed structures with the learned potential PET-MAD and D3(BJ) (88 atoms): 19 s on 8 vCPUs (AMD EPYC).", "single points of a molecule or a capped cluster in HSE06-D3(BJ), ωB97M-V, r²SCAN+rVV10, in a triple-zeta basis, in PySCF, 5 runs (4 to 24 atoms): 16 to 231 s each on 8 vCPUs (AMD EPYC).", "CCSD(T) of a molecule or a capped cluster in a triple-zeta basis, with MP2 in a quadruple-zeta one, in PySCF, 2 runs (4 to 20 atoms): 10 to 346 s each on 8 vCPUs (AMD EPYC).", "CCSD(T) of a molecule or a capped cluster in a triple-zeta basis, with MP2 in a quadruple-zeta one, in PySCF, 3 runs (24 atoms): 517 to 637 s each on 16 vCPUs (AMD EPYC)."]}